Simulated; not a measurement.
{"material": "amorphous Er₂Mg₂O₅ on GaN", "family": "amorphous insulators on GaN and silicon carbide", "design": {"channel": "GaN", "host": "Mg", "guest": "Er", "share": 0.5, "nitrogen": 0}, "what": "band alignment of amorphous Er₂Mg₂O₅ on GaN(0001)", "method": "The line-up is the mean of 10 stacks in r²SCAN, and the insulator's edges are the median of 6 vibrating cells in dielectric-dependent PBE0. All were quenched with the learned potential PET-MAD. The channel's edges are HSE06's, with spin–orbit coupling. The code is our DFT code, but for the channel's lattice and spin–orbit shift and the permittivity, which are VASP's. The interfaces are abrupt, with no interlayer. A stack has a gap if r²SCAN gives it over 0.3 eV at its one k-point. The others are averaged in, and the barriers are unsound if they are the majority. The optical permittivity is from r²SCAN in VASP.", "check_against_measurements": {"summary": "Barriers for holes were compared with 18 photoemission values from three groups, mostly of simple oxides on GaN. A change of insulator within one group's values was 0.63 eV off, against 1.03 eV for predicting no change, but among the metal oxides alone it was hardly better than predicting no change. Barriers for electrons failed the same check (1.6 eV off, no better than no change), and oxynitrides, the interface's own dipole and the other properties are unchecked.", "properties": {"barrier for holes": {"bar": "missed, with an error in a change of 0.63 eV, where 0.5 was allowed and predicting no change gives 1.03", "least_change_taken_as_resolved": "0.65 eV"}}, "failed": {"barrier for electrons": "an error in a change of 1.63 eV, against a bar of 0.50 and 1.60 for predicting no change"}}, "known_limit": "Against 12 measured cases on GaN and SiC, ten of this method's conduction edges were within about 0.8 eV, as often high as low. MgO's was about 3 eV too low, and that of an oxide of Al and Ti 1.5 eV too high. So a change in the barrier for electrons between insulators was no better than predicting none. Where our DFT code holds a lanthanide's 4f shell in the core, it uses pslibrary's PAW files with an added f projector. That projector was set by agreement with VASP, so a repeat in VASP isn't wholly independent.", "caveats": ["The learned potential treated Er as Y. DFT has Er with its 4f shell in the core, so the edges leave out any 4f levels.", "By our own rule, a cell is partly crystallised if its cations' strongest Bragg peak is over half a perfect crystal's. Glassy ones have 0.15 to 0.4 of it, and some lie between.", "The hybrid's gaps of these glasses can miss those of real films by about 2 eV either way. Silica's is 9.9 eV against a measured 8.9 (Afanas'ev and Stesmans, 2000), and MgO's barriers on GaN are 2.3 eV for holes and 0.1 for electrons, against a measured 1.2 and 2.8 (Supardan and colleagues, 2019)."], "against_photoemission": "This very pair wasn't compared. In the check's MgO on GaN, the insulator's conduction edge over the channel's valence edge is 2.91 eV below one group's measured value, and the barrier for holes is 1.12 eV above one group's measured value. This design may miss by another amount.", "percent_of_stacks_with_a_gap": 100.0, "channel_gap_ev": 3.154, "values": {"electron_barrier_ev": 0.992, "hole_barrier_ev": 1.544, "insulator_gap_ev": 5.691, "density_g_cm3": 6.49, "optical_permittivity": 3.419}, "standard_errors_of_sampling": {"electron_barrier_ev": 0.108, "hole_barrier_ev": 0.097, "insulator_gap_ev": 0.038, "density_g_cm3": 0.072, "optical_permittivity": 0.025}, "partly_crystallised_but_counted_with_the_rest": {"stacks": "1 of 10", "cells_of_the_glass": "0 of 6"}, "definitions": "The barrier for holes is the channel's valence edge less the insulator's, and that for electrons is the insulator's conduction edge less the channel's. By our own rule, the glass's valence edge passes over one filled level for every 20 anions, which in oxides usually puts it 0.2 to 0.7 eV under the highest, and with nitrogen can put it further. Its conduction edge passes over up to as many empty levels that are spread over fewer than ten atoms.", "run_times": ["r²SCAN and HSE06 on the channel's crystal in our DFT code (4 atoms): 11 s on 16 vCPUs (Intel Xeon).", "melt, quench and vibrations of the glass with PET-MAD, 6 runs (108 atoms): 2,392 to 3,002 s each on 4 vCPUs (AMD EPYC).", "r²SCAN relaxation of the glass in our DFT code, 6 runs (108 atoms): 88 to 420 s each on 16 vCPUs (AMD EPYC, Intel Xeon).", "levels of the glass in our DFT code, once with HSE06 and twice with dielectric-dependent PBE0, 6 runs (108 atoms): 273 to 500 s each on 16 vCPUs (AMD EPYC, Intel Xeon).", "melt and quench of the insulator on the channel with PET-MAD, 10 runs (294 atoms): 1,045 to 2,207 s each on 16 vCPUs (AMD EPYC).", "r²SCAN relaxation of the stack in our DFT code, 10 runs (384 atoms): 454 to 1,208 s each on 16 vCPUs (AMD EPYC, Intel Xeon)."]}